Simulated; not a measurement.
{"formula": "RbScHBP2O9", "space_group": "P-1", "property": "lattice thermal conductivity", "of": {"temperature_K": 300}, "method": {"name": "the phonons' Boltzmann equation with three-phonon, four-phonon and isotope scattering, and wave-like tunnelling between branches, on forces from r²SCAN", "program": "The DFT code, phono3py 4.13 and FourPhonon 1.3, with our own scripts for the force constants", "known_error": "In our tests near 300 K, some in PBEsol, crystals that were too anharmonic for this method or had imaginary modes came out at 0.3 to 4 times the measured value."}, "notes": ["Wavevectors q are in the reciprocal axes of the conventional cell.", "The remaining notes are on the crystal's structure and ground state.", "The gap in r²SCAN is typically 20 to 30% too narrow, by our tests."], "caution": "Some of these results are doubtful; see the notes after them.", "values": {"conductivity_W_per_m_K": null}, "structure": {"cell": {"a": 5.34, "b": 8.437, "c": 8.39, "alpha": 87.62, "beta": 80.13, "gamma": 86.71}, "sites": [["Rb", "2i", 0.2231, 0.324, 0.1215], ["Sc", "2i", 0.2178, 0.8072, 0.2005], ["H", "2i", 0.0928, 0.8713, 0.5213], ["B", "2i", 0.3862, 0.7248, 0.5633], ["P", "2i", 0.2883, 0.9403, 0.8049], ["P", "2i", 0.3103, 0.4187, 0.6969], ["O", "2i", 0.042, 0.9987, 0.7445], ["O", "2i", 0.0664, 0.3556, 0.7912], ["O", "2i", 0.2151, 0.799, 0.4589], ["O", "2i", 0.2241, 0.8289, 0.954], ["O", "2i", 0.2486, 0.5982, 0.6649], ["O", "2i", 0.3777, 0.338, 0.531], ["O", "2i", 0.4488, 0.0733, 0.8381], ["O", "2i", 0.458, 0.8415, 0.6686], ["O", "2i", 0.468, 0.6029, 0.2101]], "relaxed_in": "r²SCAN", "starting_structure": "a measured one from the Crystallography Open Database"}, "ground_state": {"method": "r²SCAN", "program": "dft", "energy_above_hull_meV_per_atom": 0, "magnetic_order": "none"}, "notes_on_the_results": {"notes": ["The conductivity isn't settled, since the calculation gives its phonons a mean width of 28.3% of their frequencies, counting none as over 100%, which is too wide for the method, whose limit is 8%. That width may be the method's error, since the crystal has stiff bonds, with phonons up to 3711 cm⁻¹, and where such bonds swing, as in a molecular ion, this method can overstate four-phonon scattering. Without four-phonon scattering, whose calculated rates are unsure once they are so high, the mean width would be 2.3%. The fitted force constants give no imaginary phonon.", "The solution itself came to 1.25 W/(m K), as a mean over directions. That and the figures below may be far off, and count as no values. In our tests, crystals that were too anharmonic mostly came out at 0.4 to 0.9 times their measured conductivities, but CuI at 4 times. The force constants were fitted to the forces in 142 randomly displaced supercells, with Born charges found by perturbation theory with r²SCAN.", "By direction, the solution came to 1.25 W/(m K) along a, 1.37 along b and 1.10 along c, and its principal values are 1.09, 1.21 and 1.46. The lowest lies 18° from c.", "The heat capacity is 2.04 MJ/(m³ K). In displacements as large as classical thermal motion's, the cubic forces are 14% of the harmonic ones. The strongest bonds set that figure, which says little of a loosely held atom. Over all the modes, most of which carry little heat, the phonons' widths are on average 28.3% of their frequencies, and would be 2.3% without four-phonon scattering. Four-phonon collisions make 66% of the scattering of those that carry the heat.", "Half of the heat is carried by phonons below 56 cm⁻¹, and nine tenths below 229, in a spectrum that reaches 3711 and whose widest gap runs from 1277 to 3706. Half is carried by free paths of over 5.7 nm, in modes that hold 0.56% of the heat capacity. Half is carried by phonons that are faster than 3.0 km/s, and half by those that live longer than 2.0 ps. These medians follow whichever modes still carry the heat, so more scattering can raise them.", "By frequency, in steps of 50 cm⁻¹ from zero, the shares of the heat are 40, 29, 10, 7, 6, 3 and 1%, with 4% above 350. By branch, counted from the lowest at each wavevector, the first 6 carry 15, 28, 17, 3, 2 and 1%, and the other 84 together 33%.", "These are the 8 modes with the largest shares of the heat on this mesh of 175 wavevectors, each with its number of equivalent wavevectors, its frequency, speed and lifetime, and their joint share: branch 2 at q = (0, 1/5, 0), ×2, 32 cm⁻¹, 3.8 km/s, 12 ps, 7.0%; branch 3 at q = (1/7, 0, 0), ×2, 53 cm⁻¹, 5.0 km/s, 4.3 ps, 5.2%; branch 2 at q = (1/7, 0, 0), ×2, 37 cm⁻¹, 4.0 km/s, 6.0 ps, 4.5%; branch 3 at q = (0, 1/5, 0), ×2, 41 cm⁻¹, 5.0 km/s, 3.0 ps, 3.2%; branch 1 at q = (0, 1/5, 0), ×2, 26 cm⁻¹, 3.3 km/s, 5.9 ps, 2.6%; branch 4 at q = (1/7, 1/5, 0), ×2, 68 cm⁻¹, 4.3 km/s, 3.3 ps, 2.4%; branch 2 at q = (0, 0, 1/5), ×2, 27 cm⁻¹, 3.3 km/s, 5.4 ps, 2.4%; branch 3 at q = (0, 1/5, 1/5), ×2, 55 cm⁻¹, 4.2 km/s, 3.8 ps, 2.4%. The modes nearest Γ also stand for the longer waves that the mesh misses, so their shares, and those of the lowest frequencies, depend on the mesh. The four-phonon rates are sampled at random, so the lifetime and share of a mode that is scattered mostly that way can be far off.", "It would be 145% higher without four-phonon scattering, the same with one isotope of each element, and the same by relaxation times. The rise without four-phonon scattering is more than those collisions' share suggests, partly since it rests on modes with little other scattering, which are sampled coarsely. Tunnelling between modes gives 57% of it, or 0.72 W/(m K), which is left out of the shares of the heat above. Our own correction for the longest sound waves, which phono3py's mesh samples poorly, gives 8% of the conductivity. In grains of 100 nm, whose walls scatter every phonon, it is 1.20 W/(m K), or 96% as much. That includes 0.72 W/(m K) of tunnelling, which was calculated again with the walls' scattering added to the modes' widths. Of the heat in those grains, tunnelling aside, half is carried below 64 cm⁻¹ and nine tenths below 239, and the lowest three branches carry 56%. With tunnelling, the conductivity within such a grain is 1.19 W/(m K) along a, 1.29 along b and 1.08 along c. Tunnelling isn't calculated again for the mean values without four-phonon scattering and with one isotope of each element, but is held at 0.72 W/(m K).", "By the fitted force constants, the lowest optical mode at Γ is 62 cm⁻¹, with 49% of its kinetic energy on Rb and 32% on O; and the lowest mode of the waves that double the cell, at q = (0, 0, 1/2), is 49 cm⁻¹, moving the atoms mostly along b, with 39% of its kinetic energy on O, 32% on Rb and 17% on P. A mode can be low because its atoms are heavy, so these shares needn't show which atom is held most loosely.", "At 300 K its phonons are strongly damped. Heat then also shifts their frequencies, which is left out, and can change the value by a third or more. The widths and the four-phonon share may be too high, and the conductivity too low, since the crystal has stiff bonds, with phonons up to 3711 cm⁻¹, and where such bonds swing, as in a molecular ion, this method can overstate four-phonon scattering. Hydrogen's zero-point motion is large, and its effect on the force constants is left out. In our test, r²SCAN gave LiH 1.5 times its measured conductivity, and NaH 3 times a pressed pellet's.", "A separate calculation of its harmonic spectrum, by frozen waves, found no imaginary mode at its own wavevectors."]}, "run_times": {"this_property": ["Drawing of randomly displaced supercells: 6 s on 4 vCPUs (AMD EPYC).", "r²SCAN single point, 146 runs: from 5 s (90 atoms, 3 k-points) to 64 s (150 atoms, 6 k-points) on 16 vCPUs, summing to 44 min.", "r²SCAN DFPT permittivity and Born charges with their ground state (30 atoms, 32 k-points, further k-points of its own for the field's response): 20 s on 16 vCPUs (AMD EPYC).", "phono3py and FourPhonon, phonon Boltzmann transport with three-phonon scattering and randomly sampled four-phonon processes, after a fit of force constants to given forces (30 atoms, 175 three-phonon q-points): 25 min on 32 vCPUs (Intel Xeon).", "Together these used 25 vCPU-hours."]}}